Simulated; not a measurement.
{"material": "amorphous SiO₂/largely crystalline HfO₂ with an oxide layer of Rb, at 10.9×10¹⁴ cations/cm²", "family": "thinner and thicker dipole layers between amorphous silica and largely crystalline hafnia", "design": {"dopant": "Rb", "codopant": null, "share": 50, "cations": 12}, "added_cations_1e14_per_cm2": {"Rb": 10.88}, "method": "Learned potentials made this structure. NEP89 quenched the two films, and PET-MAD relaxed them, and then, with every mass set to 25 u, melted the middle of the stack at 5000 K, held it at 3200 K for 4.5 ps, cooled it to 1400 K in 9 ps and then to 100 K, and relaxed it. r²SCAN at 500 eV (PAW, Γ point, dipole correction) then relaxed it for up to 12 steps, towards 0.12 eV/Å. Atoms tagged 0 stayed where the potentials put them, and those tagged 2 moved as one body. The undoped stacks' and crystalline oxides' values were calculated beforehand in the DFT code, with the same PAW files. A threshold shift is the vacuum step of a blank, which is the same stack with a layer of HfO₂, less this stack's. The blank's layer has as many cations as this one. What HSE06 adds to the blank is taken from a blank with eight. No cell was tested for whether bonds still join the silica to the hafnia.", "check_against_measurements": "At this dose the method failed its check. With La, Al and Y, mean shifts from the blank were 0.37 V off, where predicting no shift gives 0.29, though the three came out in the measured order. From the stack with no layer, which wasn't the check's zero, they were 0.20 V off. The measured values were interpolated or scaled from other doses, and the other elements and quantities are unchecked at this one. No measured shift was compared for Rb.", "limits": "There is no silicon channel, gate metal or fixed charge, and the layer was put at the interface by hand. The potentials have no explicit long-range electrostatics. PET-MAD's energies favour large dipoles more than r²SCAN's do, so it probably exaggerates differences between layers. The slab's free faces can set its gap. The melt's height is fixed by an assumed volume for each oxide, which the added thickness mostly repeats.", "note": "This is one small glass. Its step scatters from glass to glass by 0.6 to 1.2 V, depending on the layer, so only the mean of many is a prediction. A state's shares are as the DFT code divides it among the atoms, and another division would give other shares.", "zero_of_the_shifts": "The blank only adds HfO₂ to HfO₂, which should shift nothing, yet its vacuum step lies 0.41 ± 0.05 V from that of the stack with no layer, for an unknown cause. So the zero of these shifts is unsure by about that much, and those from the blank were mostly more negative than the measured ones.", "threshold_shift_of_all_cells_V": {"mean": -2.973, "standard_error": 0.124, "cells": 98, "mean_from_the_stack_with_no_layer": -2.576}, "r2SCAN": {"vacuum_step_hafnia_less_silica_eV": 1.272, "slab_gap_eV": 3.044, "highest_filled_state_shares": {"O": 0.95, "Si": 0.0, "Hf": 0.05, "Rb": 0.0}, "lowest_empty_state_shares": {"O": 0.69, "Si": 0.28, "Hf": 0.0, "Rb": 0.03}, "threshold_shift_V": -3.028, "largest_force_left_eV_per_angstrom": 0.055, "dopants": {"Rb": {"effective_coordination_number": 5.85, "oxygen_bond_angstrom": 2.892, "share_of_its_oxygens_on_Si": 0.4, "share_of_its_oxygens_on_Hf": 0.63}}, "Si_O_Si_bridges": 45, "oxygens_on_one_Si": 6, "O_O_bonds": 0}, "structure_from_the_learned_potentials": {"cell_angstrom": [10.5, 10.5, 31.0], "elements": "O Si O Si O O O O O O Si O Si O O O O Si O Si O O O Si O O Si O O O O Si Si Si O O Si O Si O O O O O O O Si Si Si O Si O Si Si O Si O O O O Si O Si Si O O O O O O Si O O Hf O O Hf Hf Hf Hf O Hf O O Hf O Hf Hf Hf Hf O Hf O O O Hf O O Hf Hf O O O O O O O O O O O Hf Hf O O O O O Hf O Hf Hf O Hf Hf O O O Hf O O O O O O O Hf O O O O O O O Rb Rb Rb Rb O Rb Rb Rb O Rb O O O Rb Rb Rb Rb O", "tags": "011100111010010010100100011001100000111000110001110100000111101111111011211212222112122221111221122112222122121211212221211211122221121111121211111111111111111111", "positions_angstrom": [[3.092, 1.121, 7.64], [1.839, 9.933, 11.319], [5.442, 5.511, 9.655], [5.86, 9.2, 10.692], [2.183, 6.984, 5.848], [3.866, 6.94, 7.889], [1.669, 2.411, 9.364], [10.37, 7.298, 10.528], [1.261, 2.125, 14.21], [9.058, 6.115, 8.558], [3.654, 7.294, 11.411], [5.565, 9.463, 7.481], [1.804, 0.98, 8.605], [0.558, 4.822, 9.776], [3.583, 2.873, 5.826], [0.832, 9.074, 6.487], [7.425, 1.527, 10.202], [8.568, 6.41, 7.047], [2.821, 8.706, 11.463], [7.041, 9.083, 8.043], [3.903, 4.361, 8.123], [2.345, 0.738, 12.129], [1.005, 6.893, 8.16], [4.42, 4.039, 6.608], [9.868, 6.897, 6.158], [6.404, 9.48, 12.177], [5.863, 1.532, 10.731], [9.535, 0.22, 5.479], [8.294, 2.97, 8.108], [5.869, 3.316, 14.52], [4.983, 7.89, 10.63], [8.001, 0.454, 6.012], [0.483, 0.132, 6.214], [3.167, 1.306, 6.035], [6.786, 10.088, 5.274], [8.024, 4.979, 6.425], [0.732, 3.312, 10.314], [7.533, 4.138, 10.421], [7.545, 8.93, 13.216], [7.524, 7.674, 7.289], [7.779, 2.079, 5.833], [0.487, 0.898, 7.66], [7.082, 8.964, 9.631], [0.426, 9.41, 11.921], [7.997, 10.326, 7.541], [5.934, 3.531, 6.815], [3.774, 6.914, 6.245], [8.25, 2.867, 9.726], [5.2, 3.089, 13.127], [3.826, 6.802, 12.874], [7.532, 3.424, 6.757], [0.167, 6.948, 13.224], [3.947, 5.738, 8.996], [5.308, 9.598, 5.884], [4.627, 8.132, 5.533], [0.841, 7.464, 6.636], [4.285, 0.281, 5.467], [5.246, 2.866, 10.04], [5.164, 0.135, 10.298], [1.747, 10.31, 9.717], [2.086, 2.202, 12.884], [4.343, 5.45, 5.781], [0.009, 6.272, 9.301], [5.907, 4.29, 10.568], [9.736, 2.636, 10.312], [3.578, 2.844, 13.126], [5.527, 4.386, 12.132], [3.056, 6.201, 10.282], [1.331, 3.223, 11.805], [1.712, 0.873, 5.402], [10.224, 7.888, 12.074], [5.812, 1.754, 12.334], [3.83, 3.037, 23.72], [1.473, 6.652, 21.495], [8.052, 10.106, 14.187], [9.03, 8.283, 25.674], [6.892, 6.837, 18.118], [10.327, 3.032, 25.302], [2.416, 8.284, 24.201], [5.079, 3.032, 25.304], [6.551, 10.032, 23.912], [7.304, 9.999, 21.01], [8.22, 6.121, 19.567], [9.08, 6.531, 23.716], [7.466, 9.245, 16.035], [9.03, 1.285, 25.674], [10.327, 6.532, 25.302], [10.328, 10.031, 25.303], [7.664, 1.282, 24.198], [8.082, 0.999, 18.213], [6.597, 8.506, 19.492], [8.771, 3.01, 21.599], [7.78, 1.304, 22.029], [9.079, 10.031, 23.717], [3.781, 8.285, 25.677], [8.841, 4.255, 18.448], [5.146, 5.862, 18.614], [3.781, 4.789, 25.678], [2.415, 4.785, 24.202], [8.79, 6.5, 21.477], [10.342, 7.667, 21.09], [0.971, 4.782, 25.724], [3.781, 1.286, 25.677], [9.031, 4.784, 25.675], [1.302, 6.534, 23.913], [8.887, 2.618, 17.304], [9.081, 3.033, 23.716], [6.224, 8.282, 25.722], [6.368, 0.725, 19.439], [6.552, 3.032, 23.913], [8.275, 7.67, 16.886], [5.078, 10.032, 25.303], [3.249, 5.327, 18.478], [3.554, 9.876, 19.396], [6.223, 1.282, 25.725], [10.339, 5.072, 21.385], [1.302, 3.033, 23.915], [1.302, 10.034, 23.914], [7.665, 4.782, 24.199], [7.961, 3.056, 19.748], [2.414, 1.284, 24.202], [3.487, 10.03, 21.449], [2.509, 8.318, 22.032], [7.664, 8.283, 24.199], [5.356, 9.723, 18.532], [0.022, 2.361, 20.988], [6.393, 0.292, 16.995], [3.83, 10.034, 23.718], [5.078, 6.532, 25.302], [6.551, 6.532, 23.912], [3.83, 6.535, 23.718], [7.745, 4.759, 22.075], [5.703, 8.314, 17.032], [0.973, 8.283, 25.726], [2.889, 5.061, 16.66], [2.641, 1.182, 21.983], [1.273, 3.775, 20.515], [2.96, 3.576, 19.369], [5.39, 9.954, 21.493], [0.973, 1.282, 25.726], [2.342, 4.838, 21.972], [6.223, 4.781, 25.724], [7.736, 8.216, 22.004], [2.128, 6.51, 19.659], [4.198, 9.753, 13.978], [0.024, 8.383, 18.311], [9.439, 10.23, 9.866], [5.202, 6.738, 21.425], [0.311, 4.307, 18.799], [1.424, 2.44, 16.925], [8.922, 2.031, 14.484], [5.517, 3.101, 17.107], [7.53, 5.119, 17.209], [5.05, 2.806, 21.288], [8.631, 8.28, 12.206], [6.876, 7.97, 14.33], [8.944, 10.319, 16.883], [8.533, 5.797, 14.59], [5.058, 6.035, 15.08], [0.218, 10.288, 21.494], [1.931, 5.225, 14.022], [8.816, 10.416, 19.698]]}, "structure_after_r2SCAN": {"cell_angstrom": [10.5, 10.5, 31.0], "elements": "O Si O Si O O O O O O Si O Si O O O O Si O Si O O O Si O O Si O O O O Si Si Si O O Si O Si O O O O O O O Si Si Si O Si O Si Si O Si O O O O Si O Si Si O O O O O O Si O O Hf O O Hf Hf Hf Hf O Hf O O Hf O Hf Hf Hf Hf O Hf O O O Hf O O Hf Hf O O O O O O O O O O O Hf Hf O O O O O Hf O Hf Hf O Hf Hf O O O Hf O O O O O O O Hf O O O O O O O Rb Rb Rb Rb O Rb Rb Rb O Rb O O O Rb Rb Rb Rb O", "tags": "011100111010010010100100011001100000111000110001110100000111101111111011211212222112122221111221122112222122121211212221211211122221121111121211111111111111111111", "positions_angstrom": [[3.092, 1.121, 7.64], [1.888, 9.935, 11.315], [5.436, 5.491, 9.661], [5.897, 9.174, 10.716], [2.183, 6.984, 5.848], [3.866, 6.94, 7.889], [1.669, 2.414, 9.343], [10.408, 7.295, 10.518], [1.308, 2.134, 14.192], [9.058, 6.115, 8.558], [3.685, 7.284, 11.408], [5.565, 9.463, 7.481], [1.804, 0.98, 8.605], [0.563, 4.813, 9.752], [3.583, 2.873, 5.826], [0.832, 9.074, 6.487], [7.439, 1.514, 10.176], [8.568, 6.41, 7.047], [2.851, 8.694, 11.474], [7.041, 9.083, 8.043], [3.903, 4.361, 8.123], [2.386, 0.747, 12.099], [1.005, 6.893, 8.16], [4.42, 4.039, 6.608], [9.868, 6.897, 6.158], [6.453, 9.402, 12.199], [5.884, 1.513, 10.731], [9.535, 0.22, 5.479], [8.294, 2.97, 8.108], [5.884, 3.228, 14.543], [4.992, 7.886, 10.595], [8.001, 0.454, 6.012], [0.483, 0.132, 6.214], [3.167, 1.306, 6.035], [6.786, 10.088, 5.274], [8.024, 4.979, 6.425], [0.745, 3.312, 10.312], [7.536, 4.135, 10.395], [7.628, 8.871, 13.231], [7.524, 7.674, 7.289], [7.779, 2.079, 5.833], [0.487, 0.898, 7.66], [7.106, 8.949, 9.626], [0.463, 9.426, 11.887], [7.997, 10.326, 7.541], [5.934, 3.531, 6.815], [3.774, 6.914, 6.245], [8.258, 2.861, 9.726], [5.24, 3.04, 13.137], [3.912, 6.786, 12.862], [7.532, 3.424, 6.757], [0.348, 6.992, 13.2], [3.947, 5.738, 8.996], [5.308, 9.598, 5.884], [4.627, 8.132, 5.533], [0.841, 7.464, 6.636], [4.285, 0.281, 5.467], [5.258, 2.844, 10.038], [5.204, 0.105, 10.309], [1.778, 10.3, 9.702], [2.129, 2.201, 12.868], [4.343, 5.45, 5.781], [0.014, 6.267, 9.302], [5.91, 4.27, 10.579], [9.747, 2.637, 10.301], [3.616, 2.846, 13.073], [5.57, 4.348, 12.146], [3.06, 6.201, 10.279], [1.364, 3.225, 11.785], [1.712, 0.873, 5.402], [10.299, 7.893, 12.066], [5.856, 1.725, 12.325], [4.316, 2.851, 23.745], [1.905, 6.477, 21.557], [8.172, 10.05, 14.168], [9.516, 8.097, 25.7], [7.264, 6.704, 18.135], [10.813, 2.846, 25.328], [2.902, 8.098, 24.227], [5.565, 2.846, 25.329], [7.037, 9.846, 23.938], [7.775, 9.832, 21.071], [8.611, 5.974, 19.579], [9.565, 6.346, 23.742], [7.731, 9.163, 16.071], [9.516, 1.099, 25.7], [10.813, 6.346, 25.328], [10.814, 9.845, 25.329], [8.15, 1.096, 24.224], [8.48, 0.857, 18.275], [7.054, 8.331, 19.506], [9.251, 2.845, 21.632], [8.267, 1.126, 22.054], [9.565, 9.845, 23.742], [4.267, 8.099, 25.703], [9.214, 4.115, 18.483], [5.499, 5.729, 18.553], [4.267, 4.603, 25.704], [2.901, 4.6, 24.228], [9.22, 6.323, 21.5], [10.778, 7.482, 21.121], [1.457, 4.597, 25.75], [4.267, 1.1, 25.702], [9.516, 4.598, 25.7], [1.788, 6.348, 23.939], [9.28, 2.473, 17.334], [9.567, 2.847, 23.741], [6.71, 8.096, 25.748], [6.816, 0.583, 19.532], [7.038, 2.846, 23.939], [8.569, 7.539, 16.82], [5.564, 9.846, 25.329], [3.59, 5.241, 18.451], [3.938, 9.735, 19.451], [6.709, 1.096, 25.75], [10.764, 4.877, 21.408], [1.787, 2.847, 23.94], [1.788, 9.848, 23.94], [8.151, 4.596, 24.224], [8.39, 2.887, 19.789], [2.9, 1.098, 24.228], [3.936, 9.846, 21.514], [2.966, 8.126, 22.058], [8.15, 8.097, 24.225], [5.759, 9.591, 18.663], [0.484, 2.189, 20.944], [6.734, 0.205, 17.086], [4.316, 9.848, 23.744], [5.564, 6.346, 25.328], [7.037, 6.346, 23.937], [4.316, 6.349, 23.744], [8.194, 4.579, 22.097], [6.032, 8.228, 17.091], [1.458, 8.097, 25.752], [3.138, 5.089, 16.631], [3.115, 1.008, 22.016], [1.693, 3.638, 20.497], [3.349, 3.452, 19.278], [5.838, 9.703, 21.44], [1.458, 1.096, 25.752], [2.789, 4.653, 21.966], [6.709, 4.595, 25.75], [8.186, 8.031, 22.026], [2.523, 6.355, 19.702], [4.232, 9.297, 14.2], [0.328, 8.185, 18.35], [9.447, 10.222, 9.902], [5.656, 6.515, 21.443], [0.679, 4.202, 18.793], [1.712, 2.361, 16.918], [9.014, 1.981, 14.609], [5.853, 2.97, 17.206], [7.901, 4.965, 17.224], [5.484, 2.678, 21.3], [8.704, 8.241, 12.188], [7.016, 7.879, 14.331], [9.254, 10.182, 16.866], [8.842, 5.769, 14.69], [5.308, 5.91, 15.11], [0.681, 10.122, 21.519], [2.058, 5.208, 14.116], [9.255, 10.228, 19.708]]}, "run_times": ["melt and quench of 2 cells with the learned potential PET-MAD, 64 runs (162 atoms): 3,650 to 7,437 s each on 4 vCPUs (AMD EPYC).", "r²SCAN relaxation, 106 runs (162 atoms): 187 to 972 s each on 16 vCPUs (AMD EPYC, Intel Xeon).", "HSE06 single point, 4 runs (162 atoms): 448 to 1,031 s each on 16 vCPUs (AMD EPYC, Intel Xeon).", "r²SCAN relaxation (162 atoms): 435 s on 16 vCPUs (AMD EPYC)."]}